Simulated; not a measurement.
{"formula": "BaSr3Bi2O", "space_group": "I4mm", "property": "phonon spectrum", "method": {"name": "harmonic phonons by finite displacements in r²SCAN+rVV10", "program": "The DFT code for the forces and phonopy 4.13 for the interpolation, with our own scripts for the force constants and sums", "known_error": "In our tests of r²SCAN on insulators without moments, the highest optical frequency at Γ, without any longitudinal shift, was typically 1.3% from the measured one (91 crystals) and the entropy at 298 K 1.2% (62), with nine in ten within about 6 and 4%, but one soft polar mode was 30% too low."}, "notes": ["The force constants are from frozen waves at 4 distinct wavevectors, on a superlattice that is at least 10 Å across.", "The LO–TO splitting is from Born charges and ε∞ found by perturbation theory with r²SCAN.", "The optical frequencies at Γ are without the shift of the longitudinal modes.", "The sums over the modes are given whether or not the crystal survives to each temperature, and leave out anharmonicity and thermal expansion.", "An instability between the calculated wavevectors could be missed, as could a weak one to a uniform strain.", "The Debye temperature is that of a Debye spectrum with the same mean frequency, and can lie far from the usual one, which rests on the sound waves.", "The dispersion's lines are in the reciprocal axes of the conventional cell, and run from Γ up to the wave that doubles the primitive cell. A point with * is interpolated, which is least sure for the lowest branches, and can make a real mode imaginary. At ζ = 0 the longitudinal modes have their shift for that direction.", "Wavevectors q are in the reciprocal axes of the conventional cell.", "The vibrations are calculated without spin–orbit coupling, which can shift them with such heavy atoms.", "The remaining notes are on the crystal's structure and ground state.", "The ground state's two gaps alone don't show whether spin–orbit coupling has inverted the bands.", "Without spin–orbit coupling, the gap in r²SCAN+rVV10 of a compound of Pb, Bi or Po can be far wider than the real one, as it is in PbTe and Bi₂Te₃.", "With spin–orbit coupling a gap in r²SCAN+rVV10 is usually too narrow, unless the bands are inverted, so it needn't be nearer the real one than the gap without."], "structure": {"cell": {"a": 5.041, "c": 17.966}, "sites": [["Ba", "2a", 0, 0, 0], ["Sr", "2a", 0, 0, 0.3346], ["Sr", "4b", 0, 0.5, 0.1768], ["Bi", "2a", 0, 0, 0.5391], ["Bi", "2a", 0, 0, 0.8094], ["O", "2a", 0, 0, 0.1913]], "relaxed_in": "r²SCAN+rVV10", "starting_structure": "a calculated one, made by putting other elements into a structure from the Materials Project or the Crystallography Open Database and relaxing it with the learned potential PET-OMat"}, "values": {"has_imaginary_modes": false, "highest_frequency_cm-1": 359, "optical_frequencies_at_gamma_cm-1": [50, 50, 75, 81, 81, 87, 87, 89, 95, 95, 95, 100, 134, 155, 155, 252, 263, 263], "highest_longitudinal_frequency_at_gamma_cm-1": 301, "frequencies_at_zone_boundary_cm-1": {"q = (0, 0, 1)": [25, 25, 45, 45, 50, 61, 82, 82, 88, 88, 93, 93, 94, 95, 115, 138, 155, 155, 264, 264, 280], "q = (1/2, 0, 1/2)": [51, 57, 60, 63, 67, 68, 75, 78, 80, 82, 94, 103, 119, 121, 128, 130, 138, 165, 222, 268, 359], "q = (1/2, 1/2, 0)": [56, 57, 57, 66, 67, 67, 69, 71, 75, 88, 89, 94, 95, 102, 121, 123, 167, 203, 222, 345, 345]}, "dispersion_cm-1": {"(ζ, 0, 0)": {"ζ = 0": [0, 0, 0, 50, 50, 75, 81, 83, 87, 89, 95, 95, 95, 100, 107, 134, 155, 157, 252, 263, 301], "ζ = 1/4*": [32, 38, 54, 56, 56, 72, 76, 78, 81, 87, 98, 101, 101, 112, 118, 135, 147, 161, 238, 266, 332], "ζ = 1/2*": [51, 59, 60, 61, 67, 68, 74, 79, 80, 82, 93, 105, 118, 121, 129, 130, 138, 165, 222, 268, 359], "ζ = 3/4*": [38, 44, 49, 54, 62, 68, 76, 79, 85, 86, 89, 101, 101, 115, 120, 135, 147, 160, 245, 266, 322], "ζ = 1": [25, 25, 45, 45, 50, 61, 82, 82, 88, 88, 93, 93, 94, 95, 115, 138, 155, 155, 264, 264, 280]}, "(ζ, ζ, 0)": {"ζ = 0": [0, 0, 0, 50, 50, 75, 81, 83, 87, 89, 95, 95, 95, 100, 107, 134, 155, 157, 252, 263, 301], "ζ = 1/8*": [23, 23, 43, 53, 55, 74, 79, 81, 84, 89, 89, 99, 101, 106, 115, 134, 147, 163, 244, 276, 310], "ζ = 1/4*": [42, 43, 59, 59, 68, 71, 77, 78, 82, 83, 89, 98, 100, 115, 127, 130, 143, 177, 230, 305, 327], "ζ = 3/8*": [53, 54, 61, 64, 64, 70, 74, 75, 75, 88, 88, 98, 100, 102, 122, 126, 161, 195, 223, 333, 341], "ζ = 1/2": [56, 57, 57, 66, 67, 67, 69, 71, 75, 88, 89, 94, 95, 102, 121, 123, 167, 203, 222, 345, 345]}, "(0, 0, ζ)": {"ζ = 0": [0, 0, 0, 50, 50, 79, 81, 81, 87, 87, 89, 95, 95, 95, 120, 136, 155, 155, 263, 263, 284], "ζ = 1/4*": [9, 9, 15, 50, 50, 78, 82, 82, 87, 87, 90, 95, 95, 95, 120, 136, 155, 155, 263, 263, 284], "ζ = 1/2*": [16, 16, 29, 48, 48, 74, 82, 82, 87, 87, 91, 94, 94, 95, 118, 137, 155, 155, 263, 263, 282], "ζ = 3/4*": [22, 22, 42, 46, 46, 67, 82, 82, 87, 87, 93, 93, 93, 95, 116, 137, 155, 155, 264, 264, 281], "ζ = 1": [25, 25, 45, 45, 50, 61, 82, 82, 88, 88, 93, 93, 94, 95, 115, 138, 155, 155, 264, 264, 280]}}, "density_of_states": {"bin_width_cm-1": 20, "percent_of_modes": [0, 2, 14, 22, 18, 11, 10, 4, 3, 1, 0, 4, 1, 2, 1, 2, 2, 3]}, "mean_frequency_cm-1": 119, "mean_frequency_by_element_cm-1": {"Ba": 78, "Sr": 113, "Bi": 69, "O": 278}, "debye_temperature_of_the_mean_frequency_K": 228, "widest_gap_cm-1": 19, "branch_groups": [{"branches": 18, "range_cm-1": [0, 203], "kinetic_energy_percent": {"Sr": 49, "Bi": 33, "Ba": 17}}, {"branches": 3, "range_cm-1": [222, 359], "kinetic_energy_percent": {"O": 95}}], "zero_point_energy_meV_per_atom": 22.1, "vibrational_free_energy_meV_per_atom": {"50 K": 21, "100 K": 14, "200 K": -15, "298 K": -54, "600 K": -220, "1000 K": -500}, "vibrational_entropy_J_per_K_mol_atoms": {"50 K": 7.9, "100 K": 19.2, "200 K": 34.1, "298 K": 43.5, "600 K": 60.6, "1000 K": 73.3}, "isochoric_heat_capacity_J_per_K_mol_atoms": {"50 K": 12.8, "100 K": 19.4, "200 K": 23.1, "298 K": 24.0, "600 K": 24.7, "1000 K": 24.9}, "isochoric_specific_heat_at_298_K_J_per_g_K": 0.202, "mean_on_site_force_constant_N_per_m": {"Ba": 55, "Sr": 74, "Bi": 65, "O": 76}, "rms_displacement_along_one_axis_at_298_K_Å": {"Ba": 0.112, "Sr": 0.104, "Bi": 0.101, "O": 0.107}, "rms_displacement_along_one_axis_at_0_K_Å": {"Ba": 0.042, "Sr": 0.044, "Bi": 0.036, "O": 0.065}, "rms_displacement_by_axis_at_298_K_Å": {"Ba": {"c": 0.113, "perpendicular to c": 0.111}, "Sr": {"c": 0.109, "perpendicular to c": 0.102}, "Bi": {"c": 0.099, "perpendicular to c": 0.101}, "O": {"c": 0.133, "perpendicular to c": 0.092}}}, "ground_state": {"method": "r²SCAN+rVV10", "program": "dft", "energy_above_hull_meV_per_atom": 0, "magnetic_order": "none"}, "notes_on_the_results": {"notes": ["The zone's boundary is listed only where a wave doubles the cell. The softest mode there has 56% of its kinetic energy on Bi, 29% on Sr and 13% on Ba, and moves the atoms mostly perpendicular to c."]}, "run_times": {"this_property": ["r²SCAN+rVV10 single point (7 atoms, 144 k-points): 15 s on 4 vCPUs (AMD EPYC).", "r²SCAN+rVV10 single point, 39 runs: from 9 s (7 atoms, 144 k-points) to 25 s (14 atoms, 72 k-points) on 16 vCPUs (AMD EPYC), summing to 11 min.", "r²SCAN DFPT permittivity and Born charges with their ground state (7 atoms, 100 k-points, 1,600-point k-mesh for the density and further k-points of its own for the field's response): 66 s on 16 vCPUs (Intel Xeon 6975P-C).", "phonopy, phonon spectrum and thermal properties from given force constants (7 atoms): 2 s on 4 vCPUs (AMD EPYC).", "phonopy, phonon density of states from given force constants (7 atoms): 2 s on 4 vCPUs (AMD EPYC).", "phonopy, phonon dispersion from given force constants (7 atoms): 2 s on 4 vCPUs (AMD EPYC).", "Together these used 3.1 vCPU-hours."]}}